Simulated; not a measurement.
{"formula": "YZr4O9", "space_group": "P1", "property": "piezoelectric response", "method": {"name": "r²SCAN, from the Berry phases and stresses of strained cells, the Born charges and the vibrations at Γ, at 0 K, with those charges from Berry phases, and with the electronic permittivity in PBEsol+U (U = 3.5 eV on Zr), in its magnetic order", "program": "dft", "known_error": "In our tests of r²SCAN on three crystals like wurtzite, d₃₃ was 2 to 20% from the measured one, and a soft crystal's coefficients, or those whose electrons' and atoms' parts largely cancel, can be much further off; none of those tests was on a magnet."}, "notes": ["The coefficients are the independent ones of one domain, in Voigt's notation, with x along a and y in the plane of a and b. e is for a held strain, and d for a free crystal. Both change sign in the inverted crystal.", "The remaining notes are on the crystal's structure and ground state.", "r²SCAN can choose the wrong magnetic order, or give one to a crystal that really has none."], "caution": "Some of these results are doubtful; see the notes after them.", "structure": {"cell": {"a": 5.193, "b": 6.144, "c": 6.252, "alpha": 80.55, "beta": 69.04, "gamma": 67.4}, "sites": [["Y", "1a", 0, 0, 0], ["Zr", "1a", 0.2536, 0.4237, 0.2126], ["Zr", "1a", 0.3607, 0.8475, 0.4292], ["Zr", "1a", 0.6423, 0.2449, 0.5503], ["Zr", "1a", 0.7587, 0.6566, 0.7957], ["O", "1a", 0.0544, 0.1662, 0.2788], ["O", "1a", 0.2235, 0.4902, 0.548], ["O", "1a", 0.3895, 0.7348, 0.1248], ["O", "1a", 0.4248, 0.9717, 0.7242], ["O", "1a", 0.5731, 0.0855, 0.2925], ["O", "1a", 0.6477, 0.3435, 0.8847], ["O", "1a", 0.7289, 0.5792, 0.4826], ["O", "1a", 0.9488, 0.935, 0.6652], ["O", "1a", 0.9968, 0.6279, 0.0086]], "relaxed_in": "r²SCAN", "starting_structure": "a calculated one from the Materials Project"}, "values": {"largest_longitudinal_e_C_per_m2": 1.62, "largest_longitudinal_d_pC_per_N": 15.2, "largest_shear_d_pC_per_N": 20.0, "size_of_hydrostatic_d_pC_per_N": 5.0, "largest_longitudinal_g_mV_m_per_N": 68.5, "largest_thickness_coupling_k2_percent": 5.5, "largest_shear_thickness_coupling_k2_percent": 8.4, "largest_clamped_film_e31f_C_per_m2": 1.91, "largest_harvesting_figure_GPa": 17.8, "e_C_per_m2": {"e11": 0.35, "e12": 1.29, "e13": -0.36, "e14": -0.3, "e15": -0.46, "e16": 0.06, "e21": -0.12, "e22": 0.42, "e23": -0.3, "e24": 0.06, "e25": -0.36, "e26": 0.74, "e31": -0.98, "e32": -0.48, "e33": -0.22, "e34": -0.31, "e35": 0.04, "e36": -0.3}, "d_pC_per_N": {"d11": 0.9, "d12": 8.3, "d13": -5.5, "d14": -5.6, "d15": -7.6, "d16": 5.7, "d21": -0.4, "d22": 5.4, "d23": -3.7, "d24": -2.1, "d25": -3.9, "d26": 15.6, "d31": -2.5, "d32": -1.8, "d33": 1.1, "d34": -2.2, "d35": 1.0, "d36": -5.8}}, "ground_state": {"method": "r²SCAN", "program": "dft", "energy_above_hull_meV_per_atom": 83, "magnetic_order": "ferromagnetic", "kind_of_order_is_decided_in_this_method": false}, "notes_on_the_results": {"notes": ["Those differ slightly, which adds to the error of any difference between the runs, and can by itself fail a check.", "Perturbation theory here doesn't take r²SCAN with spin, so the electronic permittivity, on which k² and g rest in part, is PBEsol+U's. HSE06 gave no electronic permittivity. The response to a field didn't converge with the k-points of our usual mesh, and no finer one was run. So PBEsol stood in for HSE06, with a U of 3.5 eV on Zr. In our tests PBEsol+U's value was 8 to 34% above HSE06's in seven magnets, and 81% in one with a narrow gap, so it doesn't compare well with another crystal's in HSE06.", "Elastic constants, with the atoms free and no field: C₁₁ = 372, C₁₂ = 112, C₁₃ = 122, C₂₂ = 282, C₂₃ = 151, C₃₃ = 327, C₄₄ = 96.0, C₅₅ = 65.5 and C₆₆ = 58.2 GPa, among others.", "The longitudinal e is largest in size along (x, y, z) = (0.61, 0.74, −0.28), at +1.62 C/m². Of that, +0.09 comes from the electrons with the atoms held, and +1.53 from the atoms' shifts, to which the vibration at 146 cm⁻¹ (55% O and 37% Zr, by kinetic energy) gives +0.82.", "A plate's most nearly longitudinal thickness vibration has a coupling k² of up to 5.5%, with the plate's normal along (x, y, z) = (0.55, 0.80, −0.22). Along it, the static permittivity with the cell held is 21.8, and the stiffness against stretching is 226 GPa. A shear thickness vibration's k² is up to 8.4%, with the normal along (x, y, z) = (0.74, 0.61, 0.28). Its motion is along (x, y, z) = (−0.07, −0.52, 0.85), with an e of 1.08 C/m² in size and a stiffness at zero field of 56.5 GPa. The static permittivity along that normal is 25.4.", "In a film that its substrate holds in the plane, the transverse coefficient e₃₁,f, which is the charge on its faces for a stretch in the plane, is up to 1.91 C/m² in size, with the film's normal along (x, y, z) = (0.63, 0.75, −0.18). With that normal, e₃₁,f is −1.91 C/m² for a stretch along (x, y, z) = (0.46, −0.17, 0.87), against −0.80 for one across that. Of the −1.91, −0.15 comes from the electrons with the atoms held, and −1.76 from the atoms' shifts. The harvesting figure e₃₁,f²/ε is up to 17.8 GPa, with the normal along (x, y, z) = (0.53, 0.84, −0.13), where e₃₁,f is 1.89 C/m² in size and the film's relative permittivity is 22.8.", "In size, the largest longitudinal d is 15.2 pC/N, along (x, y, z) = (0.56, 0.80, −0.21). The largest voltage coefficient g of a plate with electrodes on its faces, which is d over the free crystal's permittivity, both along its normal, is 68.5 mV m/N, along (x, y, z) = (0.53, 0.83, −0.19). The largest shear coefficient of any cut is 20.0 pC/N in size, with the field along (x, y, z) = (0.78, 0.56, 0.27), and the shear in a plane that contains the field. The hydrostatic coefficient, which is the polarisation that an equal pressure on all sides gives, is 5.0 pC/N in size.", "For comparison, the crystal was relaxed again and calculated wholly in PBEsol, with a U of 3.5 eV on Zr. Its volume there is 0.3% larger. Its gap on the k-mesh is then 1.27 eV. That gives a largest longitudinal e of 1.38 C/m² and d of 13.6 pC/N. That relaxation, and any run in PBEsol with phonons or Berry phases, count in this record's times, but not in its values.", "The remaining notes are on the crystal's structure and ground state.", "The magnetic order is undecided, since the lowest states are too close to rank with confidence.", "The gap depends on the order: in r²SCAN and on the same k-points, another state, with opposed spins and no net moment, has a gap that is 0.12 eV wider.", "In r²SCAN, a gap as narrow as this crystal's is often half the real one, or less."]}, "run_times": {"this_property": ["r²SCAN finite-difference Γ-point phonons with their ground state (14 atoms, 252 k-points, spin-polarised): 36 min on 16 vCPUs (AMD EPYC).", "r²SCAN single point with Berry-phase polarisation, 65 runs (14 atoms, 252 k-points, spin-polarised): 2.2 to 12 min each on 4 vCPUs, summing to 5.4 h.", "r²SCAN single point with Berry-phase polarisation, 3 runs (14 atoms, 252 k-points, spin-polarised): 13 to 14 s each on one H100 GPU, summing to 41 s.", "r²SCAN single point with Berry-phase polarisation, 17 runs (14 atoms, 252 k-points, spin-polarised): 56 s to 2.2 min each on 16 vCPUs (AMD EPYC), summing to 25 min.", "HSE06 single point (14 atoms, 60 k-points, spin-polarised): 52 s on 16 vCPUs (AMD EPYC).", "HSE06 DFPT permittivity and Born charges with their ground state (14 atoms, 60 k-points, spin-polarised): 34 min on 32 vCPUs (AMD EPYC).", "PBEsol+U single point, 4 runs (14 atoms, spin-polarised): from 6 s (36 k-points, light settings) to 50 s (252 k-points) on 4 vCPUs, summing to 79 s.", "PBEsol+U single point (14 atoms, 252 k-points, spin-polarised): 16 s on 16 vCPUs (AMD EPYC).", "PBEsol+U single point with band energies, 3 runs (14 atoms, 252 k-points, spin-polarised): from 15 s (bands at 22 k-points) to 36 s (bands at 387 k-points) on 16 vCPUs (AMD EPYC), summing to 76 s.", "PBEsol+U single point with band energies (14 atoms, 252 k-points, bands at 230 k-points, spin-polarised): 4 s on one H100 GPU.", "PBEsol+U single point with band energies (14 atoms, 252 k-points, bands at 30 k-points, spin-polarised): 78 s on 4 vCPUs (Intel Xeon 6975P-C).", "PBEsol+U DFPT permittivity and Born charges with their ground state (14 atoms, 140 k-points, 320-point k-mesh for the field's response in a reduced basis, 800-point k-mesh for the sum of the electric susceptibility, spin-polarised): 4.4 min on 16 vCPUs (AMD EPYC).", "r²SCAN single point with Berry-phase polarisation, 13 runs (14 atoms, 576 k-points, spin-polarised): 34 s to 2.0 min each on 16 vCPUs, summing to 17 min.", "PBEsol+U relaxation (14 atoms, 120 k-points, spin-polarised, 10 steps): 6 s on one H100 GPU.", "PBEsol+U search for the lowest filling of the orbitals (14 atoms, 18 k-points, spin-polarised, light settings): 15 s on 4 vCPUs (Intel Xeon 6975P-C).", "PBEsol+U DFPT Γ-point phonons, permittivity and Born charges with their ground state (14 atoms, 100 k-points, 144-point k-mesh for the field's response in a reduced basis, 640-point k-mesh for the sum of the electric susceptibility, spin-polarised): 3.0 min on one H100 GPU.", "PBEsol+U single point with Berry-phase polarisation, 13 runs (14 atoms, 252 k-points, spin-polarised): 16 to 57 s each on 16 vCPUs, summing to 6.0 min.", "Together these used 65 vCPU-hours and 3.8 min of an H100."]}}